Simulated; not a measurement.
{"formula": "BaMn3As3", "space_group": "P6_3/m", "property": "magnetocrystalline anisotropy and orbital moments", "method": {"name": "r²SCAN with spin–orbit coupling, in the projected form, by second variation, summed by tetrahedra, without the spins' canting", "program": "dft", "known_error": "On 20 ferromagnetic metals in our tests, given their measured structures and orders, it had the measured easy direction for 16 and the anisotropy constant within a factor of two for 10, but another order can reverse its sign. r²SCAN has no unique form for spins that can tilt. On 60 random magnets with small cells, in the DFT code but with smearing, older PAW data and coarser k-meshes, the spin–orbit part in its multicollinear form, which we trust less, differed from the projected form's by a median of 21%, and had the other sign for 6."}, "notes": ["These values belong to the calculated collinear order, which may well not be the real one, and another order would have others.", "In the calculated order, spins are opposed in all of the Mn–Mn pairs at 2.79 Å and in none at 2.87 Å. The real crystal's pattern can be another.", "The anisotropy is for 0 K, and includes the dipolar energy. We haven't tested the orbital moments against measurements.", "The remaining notes are on the crystal's structure and ground state.", "r²SCAN can give a metal moments that are too large, or that the real one lacks, and can choose the wrong order.", "r²SCAN's large moments on Mn made several metals' volumes over 5% too large in our tests."], "caution": "The crystal's structure or ground state is in some doubt; see the notes after the results.", "values": {"anisotropy_constant_MJ_per_m3": -1.07, "anisotropy_energy_meV_per_magnetic_atom": -0.35, "easy_plane_at_right_angles_to": "c", "direction_is_clear_of_the_k_point_error": true, "orbital_moments_μB": {"spins along c": {"Mn": 0.017, "As": 0.002}, "spins along a": {"Mn": 0.018, "As": -0.001}}}, "structure": {"cell": {"a": 8.919, "c": 4.495}, "sites": [["Ba", "2c", "1/3", "2/3", 0.25], ["Mn", "6h", 0.0397, 0.2024, 0.25], ["As", "6h", 0.3493, 0.2814, 0.25]], "relaxed_in": "r²SCAN", "starting_structure": "a calculated one from the Alexandria database"}, "ground_state": {"method": "r²SCAN", "program": "dft", "energy_above_hull_meV_per_atom": 108, "magnetic_order": "antiferromagnetic"}, "notes_on_the_results": {"notes": ["Spin–orbit coupling is added to the collinear state by second variation. In r²SCAN the spin moments within atomic spheres are Mn ±3.43 μB.", "The spins lie in the plane at right angles to c. Along c they cost 0.346 meV per magnetic atom more, so K = −1.07 MJ/m³, to within about 0.02 from the k-points and how they are summed.", "In meV per magnetic atom, the energy along a less that along c is made of −0.258 from spin–orbit coupling in second variation with smearing, +0.007 from removing the smearing and −0.095 from the dipolar fields between the atoms (without a sample's shape). Half the change in each element's spin–orbit energy is Ba +0.000, Mn −0.068, As −0.190. That splits what two elements cause together equally between them, and would add up to the first part if second order were exact.", "Orbital moments are means over a site's atoms, projected on orthogonalised (Löwdin) atomic orbitals, in second variation, and positive where parallel to the atom's spin.", "The dipolar part is summed over the spin density of the run without spin–orbit coupling. It leaves out each atom's field on itself, taking an atom to be all the points that lie nearest to it. With touching spheres as the atoms, it would be −0.096 meV per magnetic atom, in place of −0.095.", "In its projected form, r²SCAN sees the spin density only along the direction that is being tested, so a tilt of the spins away from that direction has no exchange field. Symmetry lets the spins cant when they lie along some of these directions. The projected form leaves out the energy of that canting, which can exceed the whole anisotropy, and reverse its sign.", "The finest k-mesh has 1,800 points. The directions' energies are summed on it by tetrahedra, which have no smearing but converge more slowly with the k-mesh. The density, the spin and orbital moments and the elements' shares have a Gaussian smearing of 0.1 eV. The PAW data and the cutoff, of 528 eV, are the defaults of the DFT code.", "The remaining notes are on the crystal's structure and ground state.", "The ground state's bands, in r²SCAN, touch or overlap only slightly, and that functional can close a real gap."]}, "run_times": {"this_property": ["r²SCAN single point (14 atoms, 225 k-points, spin-polarised): 28 s on 8 vCPUs (Intel Xeon).", "NumPy and SciPy, dipolar sum over the spin density: 7 s on 8 vCPUs (Intel Xeon).", "r²SCAN single point with force-theorem magnetic anisotropy, continued from the converged state (14 atoms, 225 k-points, 1,800-point k-mesh for the non-self-consistent bands, spin-polarised): 6.3 min on 8 vCPUs (Intel Xeon).", "Together these used 55 vCPU-minutes."]}}